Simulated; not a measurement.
{"formula": "BaCa2Ga2", "space_group": "I4/mmm", "property": "plasma frequency and Fermi velocity", "method": {"name": "r²SCAN", "program": "The DFT code and BoltzTraP2 26.3.1", "known_error": "In our tests on 28 metals, its plasma frequencies missed the measured ones by 13% in the median and were mostly too high, most of all in the magnets Fe and FeSn, at 1.7 and 2.6 times the measured."}, "notes": ["BoltzTraP2 interpolated the bands from 153 irreducible k-points. The sums over the Fermi surface are at 300 K, without spin–orbit coupling. The plasma frequency is Drude's, unscreened. All electrons are taken to have one mean free path λ, which isn't calculated. Correlations that make electrons heavier are left out."], "values": {"plasma_frequency_eV": 2.57, "rms_fermi_velocity_1e5_m_per_s": 3.09, "resistivity_times_mean_free_path_1e-16_ohm_m2": 25.0, "lowest_plasma_frequency_eV": 2.22, "highest_plasma_frequency_eV": 3.16, "resistivity_times_mean_free_path_along_best_axis_1e-16_ohm_m2": 17.0, "resistivity_times_mean_free_path_along_worst_axis_1e-16_ohm_m2": 32.7}, "structure": {"cell": {"a": 5.12, "c": 12.487}, "sites": [["Ba", "2a", 0, 0, 0], ["Ca", "4d", 0, 0.5, 0.25], ["Ga", "4e", 0, 0, 0.4014]], "relaxed_in": "r²SCAN", "starting_structure": "a calculated one from the Open Quantum Materials Database"}, "ground_state": {"method": "r²SCAN", "program": "dft", "energy_above_hull_meV_per_atom": 85, "magnetic_order": "none"}, "notes_on_the_results": {"notes": ["The plasma frequency is 2.22 eV in the ab plane and 3.16 along c, with a root mean square of 2.57. On their own k-mesh, these sums have 0.87 states per eV and atom at the Fermi level.", "The resistivity times λ is 32.7 × 10⁻¹⁶ Ω m² in the ab plane and 17.0 along c, with a harmonic mean of 25.0."]}, "run_times": {"this_property": ["r²SCAN single point with band energies, 2 runs (5 atoms, 256 k-points): 10 s (bands at 60 k-points) and 20 s (bands at 153 k-points) on 4 vCPUs (Intel Xeon).", "r²SCAN single point with band energies (5 atoms, 256 k-points, bands at 320 k-points): 7 s on 16 vCPUs (Intel Xeon).", "BoltzTraP2, band interpolation and Boltzmann transport, 2 runs (5 atoms, 5 bands): 2 s (60 irreducible k-points) and 3 s (153 irreducible k-points) on 4 vCPUs (AMD EPYC).", "Together these used 4.2 vCPU-minutes."]}}